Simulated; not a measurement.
{"formula": "Ho2In", "space_group": "P6_3/mmc", "property": "electric field gradients and quadrupole couplings", "method": {"name": "r²SCAN", "program": "our DFT code", "known_error": "In our tests on 74 crystals, none a known magnet or with a U, 83 quadrupole couplings lay typically 10% from the measured ones, but small ones can be far off, and in four salts with nearly degenerate d orbitals Fe's Mössbauer splittings were mostly 1.6 to 3 times too large."}, "notes": ["The gradients are for atoms at rest. Vzz is the tensor's principal value of largest size. A coupling is the size of eQVzz/h, for the isotope's tabulated quadrupole moment Q (Stone, IAEA, INDC(NDS)-0833, 2021). A site's number counts its element's sites in the structure's order.", "Spin–orbit coupling is left out, which can move the gradients at and beside In. In our tests it moved some heavy elements' by next to nothing, and Bi's in Bi₂Se₃ by over half.", "The gradients are those of the magnetic state, whose order, uneven filling of the orbitals or slight distortion can give a site a gradient or an asymmetry that the structure's symmetry forbids. Where it makes a site's atoms differ, the largest is given. An NQR line leaves out the hyperfine field of that order, which would split it.", "In our tests on five metals of lanthanides with 4f in the core, each relaxed in both codes, our DFT code's and VASP's gradients at atoms other than the lanthanide and Pt differed by up to a quarter, and small ones and their asymmetries by more.", "Any hyperfine field from the 4f moments of Ho is left out.", "The remaining notes are on the crystal's structure and ground state.", "Ho is calculated as trivalent, with its 4f electrons held in the core, so their moment and levels are left out. Its PAW file is pslibrary's, regenerated with an added f projector that was set by agreement with VASP."], "caution": "The crystal's structure or ground state is in some doubt; see the notes after the results.", "structure": {"cell": {"a": 5.334, "c": 6.675}, "sites": [["Ho", "2a", 0, 0, 0], ["Ho", "2c", "1/3", "2/3", 0.25], ["In", "2d", "1/3", "2/3", 0.75]], "relaxed_in": "r²SCAN", "starting_structure": "a measured one from the Crystallography Open Database"}, "values": {"sites": {"Ho1": {"Vzz_1e21_V_per_m2": null}, "Ho2": {"Vzz_1e21_V_per_m2": null}, "In": {"Vzz_1e21_V_per_m2": 1.76, "asymmetry": 0.0, "Vzz_axis": "along c (towards a neighbouring Ho)", "isotope": "115In", "quadrupole_coupling_size_MHz": 32.9, "highest_NQR_line_MHz": 5.48}}}, "ground_state": {"method": "r²SCAN", "program": "our DFT code", "energy_above_hull_meV_per_atom": 0, "magnetic_order_without_4f_moments": "ferromagnetic", "kind_of_order_is_decided_in_this_method": false}, "notes_on_the_results": {"notes": ["In 10²¹ V/m², Vzz comes out as −2.93 (asymmetry 0.00) at Ho1 and +3.64 (asymmetry 0.00) at Ho2. That isn't given as a value, since the 4f electrons are frozen as a round shell, which leaves out their own gradient.", "By Löwdin's projections, In's p orbital along the axis of Vzz holds 0.88 electrons, and the two across it 0.91 each on average. These counts move charge from anions to cations, so they compare only between sites with like neighbours, and to about 0.03 electron. In our tests an imbalance of under 0.2 electron followed the gradient poorly.", "The remaining notes are on the crystal's structure and ground state.", "An estimate puts this formula's other structure higher. It rests on a stored DFT result in VASP's r²SCAN, shifted by a fit to the scale of our DFT code's r²SCAN. Only the shift depends on a structure that a learned potential relaxed.", "The magnetic order is undecided, since the lowest states are too close to rank with confidence. DFT often gives a metal weak moments, outside its 4f shells, that the real one lacks, so this one's may not be real."]}, "run_times": {"this_property": ["Our DFT code, r²SCAN single point with electric field gradients, 2 runs (6 atoms, spin-polarised): 19 s (1,440 k-points) and 39 s (2,700 k-points) on 16 vCPUs (AMD EPYC).", "Our DFT code, r²SCAN single point (6 atoms, 800 k-points, spin-polarised): 62 s on 4 vCPUs (AMD EPYC).", "Together these used 20 vCPU-minutes."]}}